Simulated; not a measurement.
{"formula": "CoUS3", "space_group": "Pnma", "property": "vacancy", "of": {"defect": "U vacancy", "charge": 0}, "method": {"name": "r²SCAN supercell, relaxed in a fixed cell", "program": "dft", "known_error": "In 25 pure metals the vacancy's energy was 0.3 eV from the measured one on average and up to 1.1 eV off; no alloy or metallic compound was checked, and of magnetic compounds only two oxides, whose O vacancies were 0.3 and 0.9 eV too high."}, "notes": ["It is in a ferromagnetic supercell of 80 atoms that repeats every 11.9 Å.", "In the compound the chemical potential of U is at most its element's, and wherever it is lower, the vacancy costs less by as much.", "The values leave out spin–orbit coupling.", "The remaining notes are on the crystal's structure and ground state.", "A partly filled 5f shell has several states in r²SCAN, and a calculation can end in one that is up to 0.1 eV per atom above the lowest, with another gap and another ranking of the magnetic orders.", "The ground state's moments on uranium are the spins alone, without the orbital moments that spin–orbit coupling brings. The real moments on uranium, and their order, may be quite different, or they may vanish.", "r²SCAN puts the filled 5f levels of uranium too high and the empty ones too low, which can close a gap, and then makes its magnetic order unreliable.", "Without a U, r²SCAN can turn an insulating sulfide or selenide with moments into a metal, as r²SCAN did GaV₄S₈ in our tests, though most such metals had no gap in HSE06 either.", "r²SCAN can give a metal moments that are too large, or that the real one lacks, and can choose the wrong order."], "caution": "Some of these results are doubtful; see the notes after them.", "values": {"formation_energy_with_its_atom_put_in_its_element_eV": 6.64, "the_same_with_no_atom_moved_eV": 7.27, "element_as": "α-U (space group Cmcm)", "change_of_net_moment_muB": -6.0}, "structure": {"cell": {"a": 7.027, "b": 8.642, "c": 5.943}, "sites": [["Co", "4a", 0, 0, 0], ["U", "4c", 0.1232, 0.25, 0.4375], ["S", "4c", 0.4701, 0.25, 0.6307], ["S", "8d", 0.1735, 0.5523, 0.6702]], "relaxed_in": "r²SCAN", "starting_structure": "a calculated one from the Open Quantum Materials Database"}, "ground_state": {"method": "r²SCAN", "program": "dft", "energy_above_hull_meV_per_atom": 20, "magnetic_order": "ferromagnetic"}, "notes_on_the_results": {"notes": ["Relaxing moves the nearest atoms: 8 S by 0.04 Å outwards on average. The only distance that shortens by 0.4 Å or more, to under 3.6 Å, is S–U, from 3.54 to 3.08 Å.", "A learned potential (PET-OMat) gave DFT its first guess. It also pushed the atoms around this vacancy to look for other minima, and the lowest that it reached in that way led DFT to the same energy as another starting structure.", "The supercell may have ended in another state of the 5f electrons than the perfect crystal, which would shift this energy."]}, "run_times": {"this_property": ["The learned potential PET-OMat, relaxations of a supercell with a vacancy (79 atoms, 1 defect position): 1.8 min on 16 vCPUs (Intel Xeon).", "r²SCAN relaxation in a fixed cell, 3 runs (16 k-points, spin-polarised): from 4.4 min (80 atoms, 6 steps) to 7.3 min (79 atoms, 8 steps) on 16 vCPUs (AMD EPYC), summing to 16 min.", "r²SCAN single point, 4 runs (spin-polarised): from 17 s (20 atoms, 64 k-points) to 12 min (79 atoms, 96 k-points) on 16 vCPUs (AMD EPYC), summing to 16 min.", "Together these used 9.0 vCPU-hours.", "Its runs, timed or not, include those on the perfect crystal, but not any shared ones behind its element's energy."]}}